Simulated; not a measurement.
{"formula": "C4H12Cl4N2Pt", "space_group": "Cmce", "property": "Bader charges", "method": {"name": "r²SCAN+rVV10, with Bader's analysis of the density", "program": "our DFT code", "known_error": "In our tests on over 100 crystals, our DFT code's and VASP's mean charges of an element differed by 0.01 e in the median, and by about 0.3 e at most, in perchlorates, where our DFT code's match a calculation with all the electrons."}, "notes": ["Sites are numbered by element in the order of the structure's list, and are given only where an element's atoms differ by 0.05 e or more.", "A Bader charge is not an oxidation state: in a salt it's usually smaller, and in an alloy it also counts how the atoms share the space.", "Our own script averages the atoms' charges, and gives any maximum of the density on a bond between two like atoms of a non-metal or metalloid to those atoms.", "The values leave out spin–orbit coupling.", "The remaining notes are on the crystal's structure and ground state.", "In a crystal of molecules, the gap in r²SCAN+rVV10 was typically 35 to 45% narrower than by G₀W₀ in our tests.", "With spin–orbit coupling a gap in r²SCAN+rVV10 is usually too narrow, so it needn't be nearer the real one than the gap without."], "values": {"mean_charges_e": {"N": -1.1, "H": 0.23, "Pt": 0.52, "C": 0.27, "Cl": -0.53}, "charges_of_unlike_sites_e": {"H1": 0.48, "H2": 0.48, "H3": 0.08, "H4": 0.12}, "mean_basin_volumes_Å3": {"N": 10.4, "H": 5.1, "Pt": 21.9, "C": 7.8, "Cl": 30.4}}, "structure": {"cell": {"a": 12.005, "b": 8.531, "c": 10.134}, "sites": [["N", "8f", 0, 0.1175, 0.4001], ["H", "8f", 0, 0.0528, 0.3138], ["H", "8f", 0, 0.2341, 0.3732], ["H", "16g", 0.1046, 0.1659, 0.5604], ["H", "16g", 0.1749, 0.1062, 0.4146], ["Pt", "4a", 0, 0, 0], ["C", "16g", 0.1031, 0.0842, 0.4774], ["Cl", "16g", 0.1347, 0.0484, 0.8429]], "relaxed_in": "r²SCAN+rVV10", "starting_structure": "a measured one from the Crystallography Open Database"}, "ground_state": {"method": "r²SCAN+rVV10", "program": "our DFT code", "energy_above_hull_meV_per_atom": 103, "magnetic_order": "none"}, "run_times": {"this_property": ["Our DFT code, r²SCAN+rVV10 single point with Bader charges (46 atoms, 96 k-points): 16 s on 16 vCPUs (AMD EPYC)."]}}